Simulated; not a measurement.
{"formula": "Lu2Au", "space_group": "Pnma", "property": "optical response and colour of a metal", "method": {"name": "r²SCAN", "program": "dft", "known_error": "In our tests on 21 metals, its reflectance near 633 nm missed the measured one by 4 percentage points in the median, but by 19 to 28 in copper, TiN and AuAl₂, and in an earlier test by 38 in VN."}, "notes": ["The spectrum is that of independent particles, without local fields or spin–orbit coupling. The free electrons' damping isn't calculated, but taken as 0.1 eV. The transitions between bands are smeared by 0.1 eV, and their lifetimes, which would smooth peaks and dips, are left out.", "A reflectance is a flat surface's at normal incidence, and the colour is that of its mirror reflection in daylight. They and ε are means over polarisations. The film is free-standing and has that mean ε, and the sunlight is AM1.5G. The sphere is far smaller than the wavelength, and a value for a range is a mean over photon energy.", "r²SCAN puts the filled d bands of Au too high, so any transitions from them begin too low, in a true metal by some tenths of an eV.", "The lowest plasmon is taken as the first energy at which ε₁ rises through zero with an ε₂ under 2, or under 5 if that zero is sharp. The strongest peak of energy loss can lie far higher. Over 8 eV ε₁ often grazes zero, so the plasmon can be many eV wide, and another zero could have counted. Its energy hasn't been tested against measurement."], "values": {"unscreened_plasma_energy_of_free_electrons_eV": 2.26, "least_unscreened_plasma_energy_over_polarisations_eV": 1.81, "polarisation_of_plasmon_and_onset": "along b", "lowest_plasmon_eV": 13.86, "interband_onset_eV": null, "reflectance_percent": {"450 nm": 47, "550 nm": 52, "633 nm": 53, "650 nm": 53}, "permittivity_at_633_nm": {"ε1": 0.07, "ε2": 20}, "interband_ε2": {"0.5 eV": 46, "0.75 eV": 31, "1 eV": 24, "1.25 eV": 27, "1.5 eV": 22, "2 eV": 19, "3 eV": 8.6, "5 eV": 6.1}, "colour_CIELAB": {"L*": 77, "a*": -2, "b*": 5, "C*": 5}, "sunlight_absorbed_by_an_opaque_piece_percent": 47, "daylight_through_a_10_nm_film_percent": 27, "width_of_hyperbolic_range_eV": 0.0, "absorption_of_a_small_sphere_in_water_um2_per_um3": {"400 to 700 nm": 21, "700 to 1350 nm": 5.9}, "mean_interband_ε2_from_800_to_2500_nm": 28}, "structure": {"cell": {"a": 6.925, "b": 4.835, "c": 8.674}, "sites": [["Lu", "4c", 0.0153, 0.25, 0.1779], ["Lu", "4c", 0.1483, 0.25, 0.5784], ["Au", "4c", 0.2429, 0.25, 0.9007]], "relaxed_in": "r²SCAN", "starting_structure": "a calculated one from the Materials Project"}, "ground_state": {"method": "r²SCAN", "program": "dft", "energy_above_hull_meV_per_atom": 0, "magnetic_order": "none"}, "notes_on_the_results": {"notes": ["The free electrons' plasma energy is 2.26 eV (1.8 along a, 2.8 along b and 2.1 along c). The plasmon is given for light polarised along b, where the crystal conducts best. That polarisation's ε₁ first rises through zero at 1.13 eV, but with an ε₂ of 18 that is too damped to count as a plasmon. The lowest zero that is sharp, or has little loss, is the plasmon at 13.86 eV.", "Up to 8 eV, the mean ε₂ of the transitions between bands has a local peak of 6.7 at 6.2 eV. For light polarised along b, the ε₂ of the transitions between bands is already over 1 at 0.3 eV, the lowest energy that is looked at, so no onset is given. A clear window, in which it stays under 1 just above the plasmon, is looked for only where the plasmon lies under 5 eV.", "At 633 nm, by axis, ε is −1.4 + 23i along a, 1.5 + 15i along b and 0.02 + 21i along c. Depending on the polarisation, it reflects 57% along a, 48% along b and 55% along c, a contrast of 9 points.", "The absorption of a small sphere of it in water has no strong, clear peak between 0.5 and 5 eV, but rises to 59 μm² per μm³ by 5 eV. The sphere's plasmon needs ε₁ near −3.5 and a small ε₂.", "From 2.79 eV to 4.01 eV, ε₁ is negative for one polarisation and positive for another, and that is the widest of several such stretches. But to count as hyperbolic it has to be larger in size than ε₂ in both, and no such range is 0.05 eV wide. Within that stretch it comes nearest at 3.48 eV, where ε is −3.0 + 7.6i along a, 3.0 + 7.7i along b and 0.53 + 6.9i along c."]}, "run_times": {"this_property": ["r²SCAN single point with independent-particle optics (12 atoms, 200 k-points, 100-point k-mesh for the optics, 260 bands, k·p interpolation between the k-points): 3.1 min on 4 vCPUs (AMD EPYC)."]}}